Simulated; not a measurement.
{"formula": "CrP3O9", "space_group": "Cc", "property": "orbital make-up of the electronic states", "method": {"name": "r²SCAN+U (U = 1 eV on Cr), with Löwdin's projections of the states", "program": "our DFT code", "known_error": "In our tests on eleven compounds of Cr to Ni, VASP's U, which acts on other orbitals than our DFT code's, gave the d states 1 to 9 points more of the valence edge, in one made the lowest empty state another band's, and moved the d states' centre up by up to 0.4 eV and the anion's p down by up to 0.6 in the five where those were compared, while another choice of orbitals often changes a share by 10 to 60% of itself."}, "notes": ["Our DFT code projects the states on free atoms' orbitals, made orthogonal by Löwdin's method, and our own script averages over energy, so counts and shares are approximate.", "A shell's centre is the mean energy of the middle 80% of its filled states, over all its element's atoms, and its marks are the means around their 10% and 90% points. Its count includes its share of the bonds, so a formally empty shell has one too.", "Energies are from the valence-band top, and states are counted down to −12 eV. A shell may have gaps between its marks, so its centre is a mean and needn't be a level. Weight in a distant band can pull a mark far out, and the centre too.", "The U lowers the filled states of the shell that it acts on and raises the empty ones, so these figures depend on its size.", "The shares of the highest filled and the lowest empty state are means over any states that are degenerate with them. Those within 0.3 eV can differ, since a flatter band nearby can outweigh that state.", "The rest of the states lies in shells that aren't named, such as most elements' outer s, or in no orbital, as between the atoms. Most metals' empty p shells aren't projected on, so their neighbours' counts and shares take in part of that weight.", "The remaining notes are on the crystal's structure and ground state.", "In our tests on oxides, the gap in r²SCAN with a U missed measured ones by 0.5 eV on average, and was about as often too wide as too narrow.", "r²SCAN+U can choose the wrong magnetic order, or give one to a crystal that really has none."], "caution": "Some of these results are doubtful; see the notes after them.", "structure": {"cell": {"a": 13.064, "b": 6.427, "c": 9.369, "beta": 126.55}, "sites": [["Cr", "4a", 0, 0.239, 0], ["P", "4a", 0.1358, 0.102, 0.8216], ["P", "4a", 0.2429, 0.4499, 0.7365], ["P", "4a", 0.362, 0.0861, 0.6758], ["O", "4a", 0.0269, 0.1155, 0.8329], ["O", "4a", 0.1181, 0.0358, 0.181], ["O", "4a", 0.1518, 0.4074, 0.0893], ["O", "4a", 0.1664, 0.3284, 0.7918], ["O", "4a", 0.265, 0.05, 0.007], ["O", "4a", 0.2779, 0.2827, 0.647], ["O", "4a", 0.3577, 0.4608, 0.4023], ["O", "4a", 0.3962, 0.029, 0.3368], ["O", "4a", 0.4682, 0.1509, 0.6683]], "relaxed_in": "r²SCAN+U (U = 1 eV on Cr)", "starting_structure": "a calculated one from the Materials Project"}, "values": {"filled_shells": {"Cr 3d": {"electrons_per_atom": 4.0, "centre_eV": -2.19, "lower_mark_eV": -6.1, "upper_mark_eV": -0.2}, "P 3p": {"electrons_per_atom": 1.0, "centre_eV": -6.42, "lower_mark_eV": -10.4, "upper_mark_eV": -2.6}, "O 2p": {"electrons_per_atom": 4.9, "centre_eV": -3.82, "lower_mark_eV": -7.6, "upper_mark_eV": -1.4}}, "shares_within_0.3_eV_of_the_valence_band_top_percent": {"Cr 3d": 55, "O 2p": 40, "P 3p": 1, "the rest": 4}, "shares_within_0.3_eV_of_the_conduction_band_bottom_percent": {"Cr 3d": 69, "O 2p": 15, "P 3p": 2, "the rest": 14}, "shares_of_the_highest_filled_state_percent": {"Cr 3d": 51, "O 2p": 45, "P 3p": 1, "the rest": 3}, "shares_of_the_lowest_empty_state_percent": {"Cr 3d": 69, "O 2p": 12, "P 3p": 4, "the rest": 16}, "other_spins_edge_below_the_valence_band_top_eV": 0.97, "other_spins_edge_above_the_conduction_band_bottom_eV": 0.85, "top_and_bottom_have_opposite_spins": false}, "ground_state": {"method": "r²SCAN+U", "program": "our DFT code", "energy_above_hull_meV_per_atom": 9, "magnetic_order": "ferromagnetic", "kind_of_order_is_decided_in_this_method": false}, "notes_on_the_results": {"notes": ["What a shell has below the lowest energy that is counted, as in the 2s bands of N, O and F, is left out, so its count can be short. That limit may run through a band here, so the marks and centres of P 3p may depend on it.", "The remaining notes are on the crystal's structure and ground state.", "The crystal lies 9 meV per atom above another structure of this formula, a measured one (COD 2106239) in space group P2_1/c.", "The magnetic order is undecided, since the lowest states are too close to rank with confidence.", "The gap depends on the order: in r²SCAN+U and on the same k-points, another state, with opposed spins and no net moment, has a gap that is 0.20 eV wider."]}, "run_times": {"this_property": ["Our DFT code, r²SCAN+U single point with density of states (26 atoms, 5×5×5 k-mesh, 10×10×10 k-mesh for the density of states, spin-polarised): 4.3 min on 16 vCPUs (AMD EPYC)."]}}